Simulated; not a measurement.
{"series": "Selective deposition: a molecule's loss from a layer of each inhibitor on amorphous SiO₂ with 4.1 OH per nm², by H₂ [hydrogen]", "what_changes": "the inhibitor", "about": "These values are gathered from the members' own records, and the series may have further members that aren't given here. A pair of members is compared in the methods that have both. The methods disagree on it if two put it in opposite orders, each by more than any stated margin, and it's otherwise too close to tell if one is within that margin. Signs are counted likewise. A percentage is null where the mean size is within the margin. Agreement between methods doesn't show that they're right.", "quantities": [{"quantity": "the energy of the fastest reaction's top, from the reactants, in eV", "methods_and_checks": ["Each member is the first loss from one small, full layer, of a molecule from its better-held half (or of the nearest pairs, for a disulfide). A molecule's going back as it came is left out of the losses by heat. Which sorts were searched depends on what lies near those molecules, such as a proton of the face's, so a difference between members may be their packings' doing. A lower path, or another reaction altogether, may exist. Plane-wave PAW DFT on slabs in the DFT code. Learned potentials proposed the structures, r²SCAN+rVV10 converged them, and any other method is a single point on those. Energies have no zero-point terms. The fastest of the searched reactions is taken for each member, by transition-state theory at 250 °C and 10 Pa, so its sort can change along the series. No rate can exceed the gas's collisions with a site. A star marks what is bound to the surface, and an amorphous face is one small patch, whose sites may not be typical. A product can fall back until its by-product leaves, or until a further step uses it up, which is assumed to take a second. An H atom that splits off an arriving molecule on a metal is assumed not to return. This method's transition states missed our check against measurements: r²SCAN+rVV10 put 18 of 19, mostly of small molecules on silicon and metals, lower against the gas than experiments do, and was off by 0.38 eV on average (76% of their mean size, or 3.7 decades in a rate at 250 °C), and rev-vdW-DF2 by 0.30 eV (59%). A second check judged r²SCAN+rVV10's mean errors by pass marks that we fixed beforehand. Its measurements are mostly of small molecules, and its desorptions mostly of weakly bound ones, near 200 K. The 55 free-energy barriers to desorption from metals were 22% off, mostly too high, which passes, but is no better than guessing one value for all (rev-vdW-DF2 was 30% off, mostly too low, and misses). Without Au and Ag r²SCAN+rVV10's error is 32%, which would miss. The 31 on bare oxides and graphite were 18% off, which passes (rev-vdW-DF2 was 29% off, and misses). The 20 prefactors of desorption were 1.5 decades off, mostly too high, which only just passes, but is no better than guessing one value for all. The 16 free-energy barriers to a first reaction on metals were 26% off, mostly too low, which misses (rev-vdW-DF2 was 26% off, mostly too low, and misses). The 14 free-energy barriers to a layer's decomposition on metals were 51% off, mostly too high, which misses, and is no better than guessing one value for all (rev-vdW-DF2 was 50% off, and misses). The worst was four times too high, in a perfect layer that left its fragments no free site, and 3 more layers gave no value. The 10 chances that a precursor reacts at a collision were 4.2 decades off, too high in 8, which misses, and is no better than guessing one value for all (rev-vdW-DF2 was 4.0 decades off, too high in 8, and misses). About half of those references are our estimates from the dose that saturates a face, whereas the calculation is for its best site. The 12 chances that H₂ or CH₄ reacts at a collision with a metal were 1.6 decades off, too high in 12, which passes (rev-vdW-DF2 was 1.0 decades off, too high in 10, and passes). The 43 full layers' densities were 27% off, which misses. On metals the outcome was right for 42 of 43 molecules that react on heating, and 18 of 27 that leave whole, which misses. Another 5 of its slowest cases hadn't ended. No rate was checked for a precursor of Mo, Ru or Hf, on a native oxide, or for any precursor on a layer. These are calculated steps on ideal slabs, and no forecast of whether or where a film grows, even where the methods agree. A rule that we built on such steps called 22 of 50 published cases of selective deposition rightly (44%), where always saying “no selectivity” gets 25."], "members": [{"member": "AcOH [acetic acid]", "note": "C₂H₃O₂* + H₂ → AcOH + H*. The layer is crowded, in that its weakest molecule gains 0.3 eV less than a lone one in r²SCAN+rVV10. Any one molecule's loss can relieve that, so a fast loss may only thin the layer.", "r²SCAN+rVV10": 1.58, "rev-vdW-DF2": 1.58, "optB88-vdW": 1.64, "HSE06-D3(BJ)": 1.6, "ωB97M-V": 1.76}, {"member": "CF₃COOH [trifluoroacetic acid]", "note": "C₂F₃O₂* + H₂ → CF₃COOH + H*. The layer is crowded, in that its weakest molecule gains 0.3 eV less than a lone one in r²SCAN+rVV10. Any one molecule's loss can relieve that, so a fast loss may only thin the layer.", "r²SCAN+rVV10": 1.77, "rev-vdW-DF2": 1.7, "optB88-vdW": 1.8, "HSE06-D3(BJ)": 1.76, "ωB97M-V": 1.98}, {"member": "EtOH [ethanol]", "note": "C₂H₅O* + H₂ → EtOH + H*. One of its bonds parts where no saddle was located, so its saddle is that of another stage.", "r²SCAN+rVV10": 2.14, "rev-vdW-DF2": 2.09, "optB88-vdW": 2.14, "HSE06-D3(BJ)": 2.12, "ωB97M-V": 2.24}, {"member": "HCOOH [formic acid]", "note": "CHO₂* + H₂ → HCOOH + H*. The layer is crowded, in that its weakest molecule gains 0.6 eV less than a lone one in r²SCAN+rVV10. Any one molecule's loss can relieve that, so a fast loss may only thin the layer.", "r²SCAN+rVV10": 0.99, "rev-vdW-DF2": 1.05, "optB88-vdW": 1.13, "HSE06-D3(BJ)": 1.06, "ωB97M-V": 1.19}, {"member": "Hthd [2,2,6,6-tetramethyl-3,5-heptanedione (enol)]", "note": "C₁₁H₁₉O₂* + H₂ → Hthd + H*. The layer is crowded, in that its weakest molecule gains up to 0.5 eV less than a lone one in r²SCAN+rVV10. Any one molecule's loss can relieve that, so a fast loss may only thin the layer.", "r²SCAN+rVV10": 1.88, "rev-vdW-DF2": 1.82, "optB88-vdW": 1.87, "HSE06-D3(BJ)": 1.86, "ωB97M-V": 2.05}, {"member": "MeSO₃H [methanesulfonic acid]", "note": "CH₃O₃S* + H₂ → MeSO₃H + H*. The layer is crowded, in that its weakest molecule gains 0.5 eV less than a lone one in r²SCAN+rVV10. Any one molecule's loss can relieve that, so a fast loss may only thin the layer.", "r²SCAN+rVV10": 1.66, "rev-vdW-DF2": 1.63, "optB88-vdW": 1.69, "HSE06-D3(BJ)": 1.65, "ωB97M-V": 1.79}, {"member": "OctPO₃H₂ [octylphosphonic acid]", "note": "C₈H₁₈O₃P* + H₂ → OctPO₃H₂ + H*. In r²SCAN+rVV10 its products lie 1.05 eV above that top, which can matter more to its rate. The layer is crowded, in that its weakest molecule gains 0.4 eV less than a lone one in r²SCAN+rVV10. Any one molecule's loss can relieve that, so a fast loss may only thin the layer.", "r²SCAN+rVV10": 1.4, "rev-vdW-DF2": 1.18, "optB88-vdW": 1.26, "HSE06-D3(BJ)": 1.27, "ωB97M-V": 1.57}, {"member": "Si(nBu)(OH)₃ [butyltrihydroxysilane]", "note": "C₄H₁₁O₂Si* + H₂ → C₄H₁₂O₂Si + H*.", "r²SCAN+rVV10": 2.55, "rev-vdW-DF2": 2.48, "optB88-vdW": 2.53, "HSE06-D3(BJ)": 2.54, "ωB97M-V": 2.65}, {"member": "Si(nPr)(OMe)₃ [trimethoxy(propyl)silane]", "note": "C₅H₁₃O₂Si* + H₂ → C₅H₁₄O₂Si + H*. The layer is crowded, in that its weakest molecule gains 0.3 eV less than a lone one in r²SCAN+rVV10. Any one molecule's loss can relieve that, so a fast loss may only thin the layer.", "r²SCAN+rVV10": 2.55, "rev-vdW-DF2": 2.5, "optB88-vdW": 2.57, "HSE06-D3(BJ)": 2.55, "ωB97M-V": 2.64}, {"member": "SiMe₂(NMe₂)₂ [bis(dimethylamino)dimethylsilane]", "note": "C₄H₁₂NSi* + H₂ → C₄H₁₃NSi + H*. The layer is crowded, in that its weakest molecule gains 0.5 eV less than a lone one in r²SCAN+rVV10. Any one molecule's loss can relieve that, so a fast loss may only thin the layer.", "rev-vdW-DF2": 2.46, "optB88-vdW": 2.59, "HSE06-D3(BJ)": 2.54, "ωB97M-V": 2.76}, {"member": "SiMe₂(nBu)(NMe₂) [butyl(dimethylamino)dimethylsilane]", "note": "C₆H₁₅Si* + H₂ → C₆H₁₆Si + H*.", "r²SCAN+rVV10": 2.49, "rev-vdW-DF2": 2.4, "optB88-vdW": 2.44, "HSE06-D3(BJ)": 2.49, "ωB97M-V": 2.62}, {"member": "SiMe₂(nOct)(NMe₂) [(dimethylamino)dimethyl(octyl)silane]", "note": "C₁₀H₂₃Si* + H₂ → C₁₀H₂₄Si + H*. The layer is crowded, in that its weakest molecule gains 0.5 eV less than a lone one in r²SCAN+rVV10. Any one molecule's loss can relieve that, so a fast loss may only thin the layer.", "r²SCAN+rVV10": 2.41, "rev-vdW-DF2": 2.35, "optB88-vdW": 2.4, "HSE06-D3(BJ)": 2.43, "ωB97M-V": 2.52}, {"member": "SiMe₂Cl₂ [dichlorodimethylsilane]", "note": "C₂H₆ClSi* + H₂ → C₂H₇ClSi + H*. The layer is crowded, in that its weakest molecule gains 0.3 eV less than a lone one in r²SCAN+rVV10. Any one molecule's loss can relieve that, so a fast loss may only thin the layer.", "r²SCAN+rVV10": 2.45, "rev-vdW-DF2": 2.42, "optB88-vdW": 2.49, "HSE06-D3(BJ)": 2.46, "ωB97M-V": 2.6}, {"member": "SiMe₃(NEt₂) [(diethylamino)trimethylsilane]", "note": "C₃H₉Si* + H₂ → C₃H₁₀Si + H*. The layer is crowded, in that its weakest molecule gains 0.4 eV less than a lone one in r²SCAN+rVV10. Any one molecule's loss can relieve that, so a fast loss may only thin the layer.", "r²SCAN+rVV10": 2.46, "rev-vdW-DF2": 2.38, "optB88-vdW": 2.44, "HSE06-D3(BJ)": 2.45, "ωB97M-V": 2.59}, {"member": "SiMe₃(NHSiMe₃) [hexamethyldisilazane]", "note": "C₃H₉Si* + H₂ → C₃H₁₀Si + H*. The layer is crowded, in that its weakest molecule gains 0.4 eV less than a lone one in r²SCAN+rVV10. Any one molecule's loss can relieve that, so a fast loss may only thin the layer.", "r²SCAN+rVV10": 2.46, "rev-vdW-DF2": 2.38, "optB88-vdW": 2.44, "HSE06-D3(BJ)": 2.45, "ωB97M-V": 2.59}, {"member": "SiMe₃(NMe₂) [(dimethylamino)trimethylsilane]", "note": "C₃H₉Si* + H₂ → C₃H₁₀Si + H*. The layer is crowded, in that its weakest molecule gains 0.4 eV less than a lone one in r²SCAN+rVV10. Any one molecule's loss can relieve that, so a fast loss may only thin the layer.", "r²SCAN+rVV10": 2.46, "rev-vdW-DF2": 2.38, "optB88-vdW": 2.44, "HSE06-D3(BJ)": 2.45, "ωB97M-V": 2.59}, {"member": "SiPh(OMe)₃ [trimethoxy(phenyl)silane]", "note": "C₈H₁₁O₂Si* + H₂ → C₈H₁₂O₂Si + H*. The layer is crowded, in that its weakest molecule gains 0.4 eV less than a lone one in r²SCAN+rVV10. Any one molecule's loss can relieve that, so a fast loss may only thin the layer.", "r²SCAN+rVV10": 2.54, "rev-vdW-DF2": 2.48, "optB88-vdW": 2.59, "HSE06-D3(BJ)": 2.51, "ωB97M-V": 2.68}, {"member": "benzotriazole", "note": "C₆H₄N₃* + H₂ → benzotriazole + H*. The layer is crowded, in that its weakest molecule gains 0.4 eV less than a lone one in r²SCAN+rVV10. Any one molecule's loss can relieve that, so a fast loss may only thin the layer.", "r²SCAN+rVV10": 1.48, "rev-vdW-DF2": 1.49, "optB88-vdW": 1.57, "HSE06-D3(BJ)": 1.46, "ωB97M-V": 1.64}, {"member": "nPrCOOH [butanoic acid]", "note": "C₄H₇O₂* + H₂ → nPrCOOH + H*. Another proposed path, which might be lower, came to nothing in DFT. One of its bonds parts where no saddle was located, so its saddle is that of another stage. The layer is crowded, in that its weakest molecule gains 0.3 eV less than a lone one in r²SCAN+rVV10. Any one molecule's loss can relieve that, so a fast loss may only thin the layer.", "r²SCAN+rVV10": 1.39, "rev-vdW-DF2": 1.37, "optB88-vdW": 1.44, "HSE06-D3(BJ)": 1.39, "ωB97M-V": 1.56}, {"member": "tBuCOOH [pivalic acid]", "note": "C₅H₉O₂* + H₂ → tBuCOOH + H*. The layer is crowded, in that its weakest molecule gains 0.4 eV less than a lone one in r²SCAN+rVV10. Any one molecule's loss can relieve that, so a fast loss may only thin the layer.", "r²SCAN+rVV10": 1.57, "rev-vdW-DF2": 1.46, "optB88-vdW": 1.54, "HSE06-D3(BJ)": 1.56, "ωB97M-V": 1.73}, {"member": "triazole [1,2,4-triazole]", "note": "C₂H₂N₃* + H₂ → triazole + H*. The layer is crowded, in that its weakest molecule gains 0.6 eV less than a lone one in r²SCAN+rVV10. Any one molecule's loss can relieve that, so a fast loss may only thin the layer.", "r²SCAN+rVV10": 1.24, "rev-vdW-DF2": 1.2, "HSE06-D3(BJ)": 1.23, "ωB97M-V": 1.47}]}, {"quantity": "the fastest reaction's barrier from the bound molecule, in eV"}, {"quantity": "the fastest reaction's effective free-energy barrier G at 250 °C and 10 Pa, in eV, such that its rate for a site is (kT/h) exp(−G/kT)"}]}